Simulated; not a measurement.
{"formula": "C3H14N2O11S2U", "space_group": "P2/c", "property": "spin–orbit splittings at the band edges", "method": {"name": "r²SCAN with spin–orbit coupling", "program": "dft", "known_error": "In our tests on 11 semiconductors with no atom heavier than tellurium, r²SCAN's split-off energies were typically 5% under the measured ones (in Carrier and Wei, arXiv:cond-mat/0403409), while its gaps are usually too narrow, and its spin splittings have had only one test against measurement (Sakano et al., arXiv:1205.3005)."}, "notes": ["The bands, and so the gap, were made self-consistent with spin–orbit coupling, with no atom moved.", "The crystal has an inversion, which with time reversal keeps every level twofold, so no band's spins are split.", "The remaining notes are on the crystal's structure and ground state.", "Where empty 5f levels set the gap, that in r²SCAN+rVV10 can be far narrower than a hybrid functional's, and we haven't tested it against measurement.", "With spin–orbit coupling a gap in r²SCAN+rVV10 is usually too narrow, so it needn't be nearer the real one than the gap without."], "values": {"r²SCAN_gap_without_the_coupling_eV": 2.61, "r²SCAN_gap_with_the_coupling_eV": 2.32, "valence_top_at": "Γ", "conduction_bottom_at": "Γ", "valence_spin_splitting_meV": 0, "valence_spin_splitting_coefficient_α_eV_Å": 0, "conduction_spin_splitting_meV": 0, "conduction_spin_splitting_coefficient_α_eV_Å": 0}, "structure": {"cell": {"a": 7.182, "b": 7.298, "c": 11.839, "beta": 99.86}, "sites": [["N", "4g", 0.3711, 0.2266, 0.043], ["H", "4g", 0.0625, 0.0304, 0.3153], ["H", "4g", 0.2933, 0.3427, 0.0515], ["H", "4g", 0.2792, 0.0581, 0.1654], ["H", "4g", 0.2938, 0.1478, 0.9804], ["H", "4g", 0.3924, 0.3278, 0.2757], ["H", "4g", 0.4932, 0.2736, 0.0172], ["H", "4g", 0.4932, 0.0075, 0.3638], ["U", "2e", 0, 0.6276, 0.25], ["C", "2f", 0.5, 0.2383, 0.25], ["C", "4g", 0.4119, 0.1184, 0.1506], ["O", "2e", 0, 0.9562, 0.25], ["O", "4g", 0.0004, 0.3672, 0.3734], ["O", "4g", 0.0207, 0.2545, 0.5647], ["O", "4g", 0.1969, 0.1054, 0.4334], ["O", "4g", 0.2496, 0.3664, 0.7898], ["O", "4g", 0.2956, 0.4016, 0.5107], ["S", "4g", 0.1333, 0.2834, 0.4715]], "relaxed_in": "r²SCAN+rVV10", "starting_structure": "a measured one from the Crystallography Open Database"}, "ground_state": {"method": "r²SCAN+rVV10", "program": "dft", "energy_above_hull_meV_per_atom": 73, "magnetic_order": "none"}, "notes_on_the_results": {"notes": ["Without the coupling, neither edge is a threefold level that lies clear of the other bands, so no split-off energy is given."]}, "run_times": {"this_property": ["r²SCAN single point (66 atoms, 18 k-points): 47 s on 4 vCPUs (Intel Xeon 6975P-C).", "r²SCAN single point (66 atoms, 72 k-points): 5 s on one H100 GPU.", "r²SCAN single point with band energies (66 atoms, 18 k-points, bands at 68 k-points): 58 s on 16 vCPUs (Intel Xeon).", "r²SCAN single point with band energies (66 atoms, 18 k-points, bands at 11 k-points): 1.9 min on 4 vCPUs (Intel Xeon Platinum 8259CL).", "r²SCAN+SOC single point with band energies (66 atoms, 18 k-points, with a search for the band edges over many further k-points): 34 s on 16 vCPUs (AMD EPYC).", "Together these used 35 vCPU-minutes and 5 s of an H100."]}}